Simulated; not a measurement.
{"formula": "ScZr2ZnO", "space_group": "P4/mmm", "property": "relaxed structure and formation energy", "method": {"name": "r²SCAN", "program": "dft", "known_error": "On compounds other than oxides and halides in our tests, it missed measured formation enthalpies by 0.06 eV per atom and volumes by 1.6% on average. Its competing phases and elements may have used any of our builds. Put on one zero, their energies agreed within 0.13 meV per atom in nine of ten, but about one magnetic run in fifty ended in another state."}, "notes": ["A learned potential took the relaxation's first steps, and DFT finished it. No distortion of lower symmetry was looked for, except any that an order of spins or orbitals brings, so the crystal may be unstable against one.", "The hull is built from a list of measured and predicted phases of these elements, in the same method. Most of those were relaxed by a learned potential and then loosely by DFT, which in a few left the potential's cell as it was.", "In our tests the cohesive energies of 22 transition metals missed by 0.4 eV per atom on average, and a compound carries its elements' errors in proportion.", "The states at the Fermi level are averaged over about 0.1 eV.", "Our list of phases has no other structure of this formula, so none was compared."], "structure": {"cell": {"a": 4.441, "c": 4.278}, "sites": [["Sc", "1a", 0, 0, 0], ["Zr", "2e", 0, 0.5, 0.5], ["Zn", "1c", 0.5, 0.5, 0], ["O", "1b", 0, 0, 0.5]], "relaxed_in": "r²SCAN", "before_relaxation": {"source": "a calculated one from the Alexandria database", "space_group": "P4/mmm", "cell": {"a": 4.474, "c": 4.311}, "sites": [["Sc", "1a", 0, 0, 0], ["Zr", "2e", 0, 0.5, 0.5], ["Zn", "1c", 0.5, 0.5, 0], ["O", "1b", 0, 0, 0.5]]}}, "values": {"formation_energy_eV_per_atom": -1.295, "energy_above_hull_meV_per_atom": 135, "cohesive_energy_eV_per_atom": 5.24, "band_gap_eV": 0.0, "states_at_fermi_level_per_eV_per_atom": 0.59, "unenhanced_sommerfeld_coefficient_mJ_per_K2_per_mol_of_atoms": 1.38, "density_g_per_cm3": 6.08, "volume_Å3_per_atom": 16.88, "magnetic_order": "none", "dimensions_of_bonding": 3, "is_polar": false, "nearest_neighbours_Å": {"Sc–O": 2.14, "Zr–O": 2.22, "Zr–Zn": 3.08}, "neighbours": {"Sc": "2 O at 2.14 Å (180° apart), 8 Zr at 3.08 Å and 4 Zn at 3.14 Å", "Zr": "2 O at 2.22 Å (180° apart), 4 Sc at 3.08 Å, 4 Zn at 3.08 Å and 4 Zr at 3.14 Å", "Zn": "8 Zr at 3.08 Å and 4 Sc at 3.14 Å [cuboctahedron]", "O": "2 Sc at 2.14 Å and 4 Zr at 2.22 Å [OSc₂Zr₄ octahedron]"}, "lowest_mixture_of_other_formulas": [{"formula": "ZrZn", "space_group": "Pm-3m", "share_of_atoms": 0.343, "formation_energy_eV_per_atom": -0.322, "structure_is_from": "the Materials Project"}, {"formula": "Sc2O3", "space_group": "Ia-3", "share_of_atoms": 0.286, "formation_energy_eV_per_atom": -3.857, "structure_is_from": "the Materials Project"}, {"formula": "Zr", "share_of_atoms": 0.229}, {"formula": "Sc3ZnO", "space_group": "Pm-3m", "share_of_atoms": 0.143, "formation_energy_eV_per_atom": -1.517, "structure_is_from": "OQMD"}], "energy_above_that_mixture_meV_per_atom": 135}, "notes_on_the_results": {"notes": ["The formation energy is relative to hcp Sc (ferromagnetic in r²SCAN, unlike the real metal; the moments lower that metal by about 40 meV per Sc atom), ω-Zr (lower in r²SCAN than its usual form), hcp Zn and O₂ molecules.", "No lower state came from starting with parallel or opposed spins."]}, "run_times": {"relaxation_and_ground_state": ["The learned potential PET-MAD, first guess at the structure, which DFT may not use (5 atoms): 15 s on 4 vCPUs (AMD EPYC).", "r²SCAN single point, 13 runs: from 6 s (5 atoms, 360 k-points, light settings) to 18 s (10 atoms, 180 k-points, spin-polarised, light settings) on 4 vCPUs (AMD EPYC), summing to 2.3 min.", "r²SCAN relaxation (5 atoms, 432 k-points, 5 steps): 14 s on 4 vCPUs (AMD EPYC).", "r²SCAN single point with band energies (5 atoms, 588 k-points, bands at 249 k-points): 11 s on 4 vCPUs (AMD EPYC).", "Together these used 12 vCPU-minutes."]}}